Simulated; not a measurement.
{"series": "Fluorite oxides with 1 Ca on cation sites and 1 W on cation sites, in a cell of 32 formula units, stress-free", "what_changes": "the host", "about": "These values are gathered from the members' own records, and the series may have further members that aren't given here. A pair of members is compared in the methods that have both. The methods disagree on it if two put it in opposite orders, each by more than any stated margin, and it's otherwise too close to tell if one is within that margin. Signs are counted likewise. A percentage is null where the mean size is within the margin. Agreement between methods doesn't show that they're right.", "quantities": [{"quantity": "the monoclinic (P2₁/c) phase's energy over the polar phase's, in meV per formula unit", "methods_and_checks": ["DFT, from structures that the learned potential PET-MAD proposed. Each semilocal functional has its own relaxations, and any other method is a single point on those of r²SCAN+rVV10. The nearest checks against measurements follow, for r²SCAN+rVV10. The tetragonal phase's energy over the monoclinic's at 0 K, against the heats of that change in hot HfO2 and ZrO2: 28% too high on 2 values (mark 30%); the change is 98% off. This missed our marks. Whether the dopants with which one lab found a high remanent polarisation (Y, La, Sr, Ba, Nd, Sm and Er) favour polar over monoclinic HfO2, at 6.25%, more than those with a low one (Al, Ga, In, Mg, Co and Ni): 42 of 42 pairs go the right way. This met our marks. The order within either group wasn't tested. Which way HfO2's phases move with more Y, Sr, Ba, Mg or Ce, against experiment: 5 of 6 go the right way. This met our marks. The wrong one is Mg's."], "members": [{"member": "Hf0.5Zr0.5O2", "r²SCAN+rVV10": -33.0, "r²SCAN": -48.4, "PBEsol": -50.3, "LDA": -39.0, "HSE06": -57.3}, {"member": "HfO2", "r²SCAN+rVV10": -38.6, "r²SCAN": -54.8, "PBEsol": -55.0, "LDA": -44.6, "HSE06": -61.9}, {"member": "ZrO2", "r²SCAN+rVV10": -29.4, "r²SCAN": -44.2, "PBEsol": -47.4, "LDA": -35.2, "HSE06": -54.8}], "agreement": {"margin": 2.0, "all methods": {"on_each_member's_sign": {"agree": 3, "disagree": 0}, "on_each_pair's_order": {"agree": 3, "disagree": 0}}, "r²SCAN against r²SCAN+rVV10": {"on_each_member's_sign": {"agree": 3, "disagree": 0}, "on_each_pair's_order": {"agree": 3, "disagree": 0}, "mean_difference": -15.5, "mean_absolute_difference_as_percent_of_the_mean_size": 45.9, "mean_absolute_difference_in_changes_between_members_as_percent_of_their_mean_size": 15.2}, "PBEsol against r²SCAN+rVV10": {"on_each_member's_sign": {"agree": 3, "disagree": 0}, "on_each_pair's_order": {"agree": 3, "disagree": 0}, "mean_difference": -17.2, "mean_absolute_difference_as_percent_of_the_mean_size": 51.2, "mean_absolute_difference_in_changes_between_members_as_percent_of_their_mean_size": 17.4}, "LDA against r²SCAN+rVV10": {"on_each_member's_sign": {"agree": 3, "disagree": 0}, "on_each_pair's_order": {"agree": 3, "disagree": 0}, "mean_difference": -5.93, "mean_absolute_difference_as_percent_of_the_mean_size": 17.6, "mean_absolute_difference_in_changes_between_members_as_percent_of_their_mean_size": 2.2}, "HSE06 against r²SCAN+rVV10": {"on_each_member's_sign": {"agree": 3, "disagree": 0}, "on_each_pair's_order": {"agree": 3, "disagree": 0}, "mean_difference": -24.3, "mean_absolute_difference_as_percent_of_the_mean_size": 72.3, "mean_absolute_difference_in_changes_between_members_as_percent_of_their_mean_size": 22.8}}}, {"quantity": "the tetragonal (P4₂/nmc) phase's energy over the polar phase's, in meV per formula unit", "methods_and_checks": ["DFT, from structures that the learned potential PET-MAD proposed. Each semilocal functional has its own relaxations, and any other method is a single point on those of r²SCAN+rVV10. The nearest checks against measurements follow, for r²SCAN+rVV10. The tetragonal phase's energy over the monoclinic's at 0 K, against the heats of that change in hot HfO2 and ZrO2: 28% too high on 2 values (mark 30%); the change is 98% off. This missed our marks. Whether the dopants with which one lab found a high remanent polarisation (Y, La, Sr, Ba, Nd, Sm and Er) favour polar over monoclinic HfO2, at 6.25%, more than those with a low one (Al, Ga, In, Mg, Co and Ni): 42 of 42 pairs go the right way. This met our marks. The order within either group wasn't tested. Which way HfO2's phases move with more Y, Sr, Ba, Mg or Ce, against experiment: 5 of 6 go the right way. This met our marks. The wrong one is Mg's."], "members": [{"member": "Hf0.5Zr0.5O2", "note": "Its own record lists a doubt. In r²SCAN, the tetragonal phase distorted past our own limits for counting it as that phase.", "r²SCAN+rVV10": 34.6, "PBEsol": 33.7, "LDA": 24.8, "HSE06": 33.7}, {"member": "HfO2", "note": "Its own record lists a doubt. In r²SCAN, the tetragonal phase relaxed to a structure nearer to the polar phase.", "r²SCAN+rVV10": 55.5, "PBEsol": 51.7, "LDA": 47.3, "HSE06": 50.0}, {"member": "ZrO2", "r²SCAN+rVV10": 12.0, "r²SCAN": 14.0, "PBEsol": 13.6, "LDA": -0.4, "HSE06": 15.6}], "agreement": {"margin": 2.0, "all methods": {"on_each_member's_sign": {"agree": 2, "disagree": 0, "too_close_to_tell": 1}, "on_each_pair's_order": {"agree": 3, "disagree": 0}}, "PBEsol against r²SCAN+rVV10": {"on_each_member's_sign": {"agree": 3, "disagree": 0}, "on_each_pair's_order": {"agree": 3, "disagree": 0}, "mean_difference": -1.03, "mean_absolute_difference_as_percent_of_the_mean_size": 6.2, "mean_absolute_difference_in_changes_between_members_as_percent_of_their_mean_size": 12.4}, "LDA against r²SCAN+rVV10": {"on_each_member's_sign": {"agree": 2, "disagree": 0, "too_close_to_tell": 1}, "on_each_pair's_order": {"agree": 3, "disagree": 0}, "mean_difference": -10.1, "mean_absolute_difference_as_percent_of_the_mean_size": 29.8, "mean_absolute_difference_in_changes_between_members_as_percent_of_their_mean_size": 9.7}, "HSE06 against r²SCAN+rVV10": {"on_each_member's_sign": {"agree": 3, "disagree": 0}, "on_each_pair's_order": {"agree": 3, "disagree": 0}, "mean_difference": -0.933, "mean_absolute_difference_as_percent_of_the_mean_size": 9.8, "mean_absolute_difference_in_changes_between_members_as_percent_of_their_mean_size": 20.9}}}, {"quantity": "the polar phase's gap, in eV", "methods_and_checks": ["DFT, from structures that the learned potential PET-MAD proposed. Each semilocal functional has its own relaxations, and any other method is a single point on those of r²SCAN+rVV10. The gap counts a defect's level. The nearest checks against measurements follow. The HSE06 gap, against a film of Hf0.5Zr0.5O2: 6% too high on 1 value (mark 10%). This met our marks."], "members": [{"member": "Hf0.5Zr0.5O2", "r²SCAN+rVV10": 2.86, "r²SCAN": 2.9, "PBEsol": 2.51, "LDA": 2.46, "HSE06": 3.9}, {"member": "HfO2", "r²SCAN+rVV10": 2.78, "r²SCAN": 2.81, "PBEsol": 2.43, "LDA": 2.4, "HSE06": 3.82}, {"member": "ZrO2", "r²SCAN+rVV10": 2.89, "r²SCAN": 2.93, "PBEsol": 2.53, "LDA": 2.49, "HSE06": 3.93}], "agreement": {"margin": 0.03, "all methods": {"on_each_member's_sign": {"agree": 3, "disagree": 0}, "on_each_pair's_order": {"agree": 2, "disagree": 0, "too_close_to_tell": 1}}, "r²SCAN against r²SCAN+rVV10": {"on_each_member's_sign": {"agree": 3, "disagree": 0}, "on_each_pair's_order": {"agree": 2, "disagree": 0, "too_close_to_tell": 1}, "mean_difference": 0.0367, "mean_absolute_difference_as_percent_of_the_mean_size": 1.3, "mean_absolute_difference_in_changes_between_members_as_percent_of_their_mean_size": 9.1}, "PBEsol against r²SCAN+rVV10": {"on_each_member's_sign": {"agree": 3, "disagree": 0}, "on_each_pair's_order": {"agree": 2, "disagree": 0, "too_close_to_tell": 1}, "mean_difference": -0.353, "mean_absolute_difference_as_percent_of_the_mean_size": 12.4, "mean_absolute_difference_in_changes_between_members_as_percent_of_their_mean_size": 9.1}, "LDA against r²SCAN+rVV10": {"on_each_member's_sign": {"agree": 3, "disagree": 0}, "on_each_pair's_order": {"agree": 2, "disagree": 0, "too_close_to_tell": 1}, "mean_difference": -0.393, "mean_absolute_difference_as_percent_of_the_mean_size": 13.8, "mean_absolute_difference_in_changes_between_members_as_percent_of_their_mean_size": 18.2}, "HSE06 against r²SCAN+rVV10": {"on_each_member's_sign": {"agree": 3, "disagree": 0}, "on_each_pair's_order": {"agree": 2, "disagree": 0, "too_close_to_tell": 1}, "mean_difference": 1.04, "mean_absolute_difference_as_percent_of_the_mean_size": 36.6, "mean_absolute_difference_in_changes_between_members_as_percent_of_their_mean_size": 0.0}}}, {"quantity": "the barrier to uniform reversal by the tetragonal structure, in meV per formula unit", "methods_and_checks": ["DFT, from structures that the learned potential PET-MAD proposed. Each semilocal functional has its own relaxations, and any other method is a single point on those of r²SCAN+rVV10. A barrier is its top over the starting state, so it leaves out the larger climb from any lower structure on the way. Barriers have no measured values. The nearest checks against measurements follow, for r²SCAN+rVV10. The steepest slope of a uniform reversal's energy against its polarisation, on the route where it's least, against the coercive fields along c of (111) HfO2 films with Ce, Y or Zr: 7.7 times as large on 5 values (mark 50%). This missed our marks. Films switch by nuclei and moving walls."], "members": [{"member": "Hf0.5Zr0.5O2", "r²SCAN+rVV10": 46.6, "r²SCAN": 47.5, "PBEsol": 46.2, "LDA": 46.9, "HSE06": 40.6}, {"member": "HfO2", "note": "Its own record lists a doubt. The free path reaches the same state as the route by the tetragonal structure over a lower top whose rows are also in step, so that band's barrier may be only an upper bound. The rest of the free path needn't be uniform, though.", "r²SCAN": 65.8, "PBEsol": 64.0, "LDA": 64.1, "HSE06": 59.9}, {"member": "ZrO2", "r²SCAN+rVV10": 34.7, "r²SCAN": 33.0, "PBEsol": 31.5, "LDA": 32.0, "HSE06": 32.3}]}, {"quantity": "the barrier to uniform reversal across the cation planes, in meV per formula unit", "methods_and_checks": ["DFT, from structures that the learned potential PET-MAD proposed. Each semilocal functional has its own relaxations, and any other method is a single point on those of r²SCAN+rVV10. A barrier is its top over the starting state, so it leaves out the larger climb from any lower structure on the way. Barriers have no measured values. The nearest checks against measurements follow, for r²SCAN+rVV10. The steepest slope of a uniform reversal's energy against its polarisation, on the route where it's least, against the coercive fields along c of (111) HfO2 films with Ce, Y or Zr: 7.7 times as large on 5 values (mark 50%). This missed our marks. Films switch by nuclei and moving walls."], "members": [{"member": "Hf0.5Zr0.5O2", "r²SCAN+rVV10": 145.9, "r²SCAN": 158.7, "PBEsol": 148.3, "LDA": 144.4, "HSE06": 177.2}, {"member": "HfO2", "r²SCAN+rVV10": 162.6, "r²SCAN": 175.5, "PBEsol": 162.3, "LDA": 158.7, "HSE06": 191.7}, {"member": "ZrO2", "r²SCAN+rVV10": 129.3, "r²SCAN": 141.8, "PBEsol": 133.6, "LDA": 130.5, "HSE06": 162.0}], "agreement": {"margin": 2.0, "all methods": {"on_each_member's_sign": {"agree": 3, "disagree": 0}, "on_each_pair's_order": {"agree": 3, "disagree": 0}}, "r²SCAN against r²SCAN+rVV10": {"on_each_member's_sign": {"agree": 3, "disagree": 0}, "on_each_pair's_order": {"agree": 3, "disagree": 0}, "mean_difference": 12.7, "mean_absolute_difference_as_percent_of_the_mean_size": 8.7, "mean_absolute_difference_in_changes_between_members_as_percent_of_their_mean_size": 1.2}, "PBEsol against r²SCAN+rVV10": {"on_each_member's_sign": {"agree": 3, "disagree": 0}, "on_each_pair's_order": {"agree": 3, "disagree": 0}, "mean_difference": 2.13, "mean_absolute_difference_as_percent_of_the_mean_size": 1.6, "mean_absolute_difference_in_changes_between_members_as_percent_of_their_mean_size": 13.8}, "LDA against r²SCAN+rVV10": {"on_each_member's_sign": {"agree": 3, "disagree": 0}, "on_each_pair's_order": {"agree": 3, "disagree": 0}, "mean_difference": -1.4, "mean_absolute_difference_as_percent_of_the_mean_size": 1.5, "mean_absolute_difference_in_changes_between_members_as_percent_of_their_mean_size": 15.3}, "HSE06 against r²SCAN+rVV10": {"on_each_member's_sign": {"agree": 3, "disagree": 0}, "on_each_pair's_order": {"agree": 3, "disagree": 0}, "mean_difference": 31.0, "mean_absolute_difference_as_percent_of_the_mean_size": 21.3, "mean_absolute_difference_in_changes_between_members_as_percent_of_their_mean_size": 10.8}}}, {"quantity": "the barrier on the lowest free path found, in meV per formula unit", "methods_and_checks": ["DFT, from structures that the learned potential PET-MAD proposed. Each semilocal functional has its own relaxations, and any other method is a single point on those of r²SCAN+rVV10. A barrier is its top over the starting state, so it leaves out the larger climb from any lower structure on the way. On a free path the rows of atoms needn't reverse in step, so its barrier depends on the cell's size. The main method is r²SCAN+rVV10. The other methods have only the saddle that is highest in the main one. Barriers have no measured values. The nearest checks against measurements follow, for r²SCAN+rVV10. The steepest slope of a uniform reversal's energy against its polarisation, on the route where it's least, against the coercive fields along c of (111) HfO2 films with Ce, Y or Zr: 7.7 times as large on 5 values (mark 50%). This missed our marks. Films switch by nuclei and moving walls."], "members": [{"member": "Hf0.5Zr0.5O2", "note": "Its own record lists a doubt. In LDA no saddle was found near the free path's top, so it has no value there.", "r²SCAN+rVV10": 34.7, "r²SCAN": 35.5, "PBEsol": 34.5, "HSE06": 33.1}, {"member": "HfO2", "note": "Its rows are in step at its top. Its own record lists a doubt. In LDA no saddle was found near the free path's top, so it has no value there.", "PBEsol": 52.4}, {"member": "ZrO2", "r²SCAN+rVV10": 20.2, "r²SCAN": 16.6, "PBEsol": 21.1, "LDA": 20.1, "HSE06": 14.7}]}, {"quantity": "the polarisation that reverses by the tetragonal structure, in μC/cm²", "methods_and_checks": ["DFT, from structures that the learned potential PET-MAD proposed. Each semilocal functional has its own relaxations, and any other method is a single point on those of r²SCAN+rVV10. The nearest checks against measurements follow, for r²SCAN+rVV10. The polarisation by the tetragonal route, against spontaneous ones inferred from Y-doped HfO2 films: 12% off on 3 values (mark 20%). This met our marks. That polarisation, against √3 times the remanent one of (111) HfO2 films with Ce, Y or Zr: 2.1 times as large on 5 values (mark 20%); the changes are 46% off; 2 of 2 go the right way. This missed our marks. A remanent value counts only the part of a film that is polar and switches."], "members": [{"member": "Hf0.5Zr0.5O2", "r²SCAN+rVV10": 53.1, "r²SCAN": 50.6, "PBEsol": 53.6, "LDA": 56.2}, {"member": "HfO2", "r²SCAN+rVV10": 53.4, "r²SCAN": 51.1, "PBEsol": 53.7, "LDA": 56.5}, {"member": "ZrO2", "r²SCAN+rVV10": 52.9, "r²SCAN": 50.2, "PBEsol": 53.6, "LDA": 56.0}], "agreement": {"margin": 0.3, "all methods": {"on_each_member's_sign": {"agree": 3, "disagree": 0}, "on_each_pair's_order": {"agree": 0, "disagree": 0, "too_close_to_tell": 3}}, "r²SCAN against r²SCAN+rVV10": {"on_each_member's_sign": {"agree": 3, "disagree": 0}, "on_each_pair's_order": {"agree": 1, "disagree": 0, "too_close_to_tell": 2}, "mean_difference": -2.5, "mean_absolute_difference_as_percent_of_the_mean_size": 4.7, "mean_absolute_difference_in_changes_between_members_as_percent_of_their_mean_size": 80.0}, "PBEsol against r²SCAN+rVV10": {"on_each_member's_sign": {"agree": 3, "disagree": 0}, "on_each_pair's_order": {"agree": 0, "disagree": 0, "too_close_to_tell": 3}, "mean_difference": 0.5, "mean_absolute_difference_as_percent_of_the_mean_size": 0.9, "mean_absolute_difference_in_changes_between_members_as_percent_of_their_mean_size": 80.0}, "LDA against r²SCAN+rVV10": {"on_each_member's_sign": {"agree": 3, "disagree": 0}, "on_each_pair's_order": {"agree": 1, "disagree": 0, "too_close_to_tell": 2}, "mean_difference": 3.1, "mean_absolute_difference_as_percent_of_the_mean_size": 5.8, "mean_absolute_difference_in_changes_between_members_as_percent_of_their_mean_size": 0.0}}}, {"quantity": "the polarisation that reverses across the cation planes, in μC/cm²", "methods_and_checks": ["DFT, from structures that the learned potential PET-MAD proposed. Each semilocal functional has its own relaxations, and any other method is a single point on those of r²SCAN+rVV10. The nearest checks against measurements follow, for r²SCAN+rVV10. The polarisation by the tetragonal route, against spontaneous ones inferred from Y-doped HfO2 films: 12% off on 3 values (mark 20%). This met our marks. That polarisation, against √3 times the remanent one of (111) HfO2 films with Ce, Y or Zr: 2.1 times as large on 5 values (mark 20%); the changes are 46% off; 2 of 2 go the right way. This missed our marks. A remanent value counts only the part of a film that is polar and switches."], "members": [{"member": "Hf0.5Zr0.5O2", "r²SCAN+rVV10": 67.8, "r²SCAN": 69.6, "PBEsol": 67.7, "LDA": 67.1}, {"member": "HfO2", "r²SCAN+rVV10": 68.4, "r²SCAN": 70.0, "PBEsol": 68.3, "LDA": 67.7}, {"member": "ZrO2", "r²SCAN+rVV10": 67.2, "r²SCAN": 69.2, "PBEsol": 67.1, "LDA": 66.6}], "agreement": {"margin": 0.3, "all methods": {"on_each_member's_sign": {"agree": 3, "disagree": 0}, "on_each_pair's_order": {"agree": 3, "disagree": 0}}, "r²SCAN against r²SCAN+rVV10": {"on_each_member's_sign": {"agree": 3, "disagree": 0}, "on_each_pair's_order": {"agree": 3, "disagree": 0}, "mean_difference": 1.8, "mean_absolute_difference_as_percent_of_the_mean_size": 2.7, "mean_absolute_difference_in_changes_between_members_as_percent_of_their_mean_size": 33.3}, "PBEsol against r²SCAN+rVV10": {"on_each_member's_sign": {"agree": 3, "disagree": 0}, "on_each_pair's_order": {"agree": 3, "disagree": 0}, "mean_difference": -0.1, "mean_absolute_difference_as_percent_of_the_mean_size": 0.1, "mean_absolute_difference_in_changes_between_members_as_percent_of_their_mean_size": 0.0}, "LDA against r²SCAN+rVV10": {"on_each_member's_sign": {"agree": 3, "disagree": 0}, "on_each_pair's_order": {"agree": 3, "disagree": 0}, "mean_difference": -0.667, "mean_absolute_difference_as_percent_of_the_mean_size": 1.0, "mean_absolute_difference_in_changes_between_members_as_percent_of_their_mean_size": 8.3}}}]}